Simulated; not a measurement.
{"formula": "Ca2Ir2Al", "space_group": "C2/c", "property": "plasma frequency and Fermi velocity", "method": {"name": "r²SCAN", "program": "The DFT code and BoltzTraP2 26.3.1", "known_error": "In our tests on 28 metals, its plasma frequencies missed the measured ones by 13% in the median and were mostly too high, most of all in the magnets Fe and FeSn, at 1.7 and 2.6 times the measured."}, "notes": ["BoltzTraP2 interpolated the bands from 277 irreducible k-points. The sums over the Fermi surface are at 300 K, without spin–orbit coupling. The plasma frequency is Drude's, unscreened. All electrons are taken to have one mean free path λ, which isn't calculated. Correlations that make electrons heavier are left out."], "caution": "The crystal's structure or ground state is in some doubt; see the notes after the results.", "structure": {"cell": {"a": 9.94, "b": 5.744, "c": 7.457, "beta": 101.71}, "sites": [["Ca", "8f", 0.1465, 0.1356, 0.1424], ["Ir", "8f", 0.137, 0.3537, 0.5092], ["Al", "4e", 0, 0.581, 0.25]], "relaxed_in": "r²SCAN", "starting_structure": "a calculated one, made by putting other elements into a structure from the Materials Project or the Crystallography Open Database and relaxing it with the learned potential PET-OMat"}, "values": {"plasma_frequency_eV": 2.72, "rms_fermi_velocity_1e5_m_per_s": 3.61, "resistivity_times_mean_free_path_1e-16_ohm_m2": 25.5, "lowest_plasma_frequency_eV": 2.46, "highest_plasma_frequency_eV": 2.98, "resistivity_times_mean_free_path_along_best_axis_1e-16_ohm_m2": 23.3, "resistivity_times_mean_free_path_along_worst_axis_1e-16_ohm_m2": 29.9}, "ground_state": {"method": "r²SCAN", "program": "dft", "energy_above_hull_meV_per_atom": 0, "magnetic_order": "none"}, "notes_on_the_results": {"notes": ["The plasma frequency is 2.98 eV at 8° from [10−1], 2.71 along b and 2.46 at 24° from the normal to the ab plane, with a root mean square of 2.72. On their own k-mesh, these sums have 0.45 states per eV and atom at the Fermi level.", "The resistivity times λ is 23.3 × 10⁻¹⁶ Ω m² along b, 24.2 at 18° from a and 29.9 at 18° from the normal to the ab plane, with a harmonic mean of 25.5.", "The remaining notes are on the crystal's structure and ground state.", "Learned potentials relaxed some other structures of this formula and put them higher, and DFT didn't calculate them, so one may still be lower.", "Spin–orbit coupling takes the ground state's density of states at the Fermi level from 0.48 to 0.61 per eV per atom."]}, "run_times": {"this_property": ["r²SCAN single point with band energies, 3 runs (10 atoms, 240 k-points): from 15 s (bands at 114 k-points) to 18 s (bands at 320 k-points) on 16 vCPUs (AMD EPYC), summing to 51 s.", "BoltzTraP2, band interpolation and Boltzmann transport, 2 runs (10 atoms, 6 bands): 3 s (114 irreducible k-points) and 3 s (277 irreducible k-points) on 4 vCPUs (AMD EPYC).", "Together these used 14 vCPU-minutes."]}}